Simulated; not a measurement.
{"material": "amorphous SiO₂/largely crystalline HfO₂ with an oxide layer of 75% V and 25% Tc", "family": "dipole layers between amorphous silica and largely crystalline hafnia", "design": {"dopant": "Tc", "codopant": "V", "share": 75}, "added_cations_1e14_per_cm2": {"Tc": 1.81, "V": 5.44}, "method": "Learned potentials made this structure. NEP89 quenched the two films, and PET-MAD relaxed them, and then, with every mass set to 25 u, melted the middle of the stack at 5000 K, held it at 3200 K for 4.5 ps, cooled it to 1400 K in 9 ps and then to 100 K, and relaxed it. r²SCAN at 500 eV (PAW, Γ point, dipole correction) then relaxed it for up to 12 steps, towards 0.12 eV/Å. Atoms tagged 0 stayed where the potentials put them, and those tagged 2 moved as one body. The undoped stacks' and crystalline oxides' values were calculated beforehand in the DFT code, with the same PAW files. A threshold shift is the vacuum step of a blank, which is the same stack with a layer of HfO₂, less this stack's. In trials with Tc alone, no chain of bonds joined the silica to the hafnia in 8 of 11 cells. The shift of such a cell is that of two separate faces with the oxide between them, and not of a bonded gate stack.", "check_against_measurements": "This method missed its check: for six elements, differences between mean shifts were 0.32 V off, where 0.25 was allowed and predicting no change gives 0.44. That supports a large change's direction, and not its size. The other quantities are unchecked. No measured shift was compared for Tc. No measured shift was compared for V.", "limits": "There is no silicon channel, gate metal or fixed charge, and the layer was put at the interface by hand. The potentials have no explicit long-range electrostatics. PET-MAD's energies favour large dipoles more than r²SCAN's do, so it probably exaggerates differences between layers. The slab's free faces can set its gap. The melt's height is fixed by an assumed volume for each oxide, which the added thickness mostly repeats.", "note": "This is one small glass. Its step scatters from glass to glass by 0.6 to 1.2 V, depending on the layer, so only the mean of many is a prediction. A state's shares are as the DFT code divides it among the atoms, and another division would give other shares.", "zero_of_the_shifts": "The blank only adds HfO₂ to HfO₂, which should shift nothing, yet its vacuum step lies 0.26 ± 0.05 V from that of the stack with no layer, for an unknown cause. So the zero of these shifts is unsure by about that much, and those from the blank were mostly more negative than the measured ones. This layer's mean shift is negative from the blank and positive from the stack with no layer, so the calculation doesn't show which way it moves a threshold.", "r2SCAN": {"vacuum_step_hafnia_less_silica_eV": -0.348, "slab_gap_eV": 0.818, "highest_filled_state_shares": {"O": 0.95, "Si": 0.0, "Hf": 0.05, "V": 0.0, "Tc": 0.0}, "lowest_empty_state_shares": {"O": 0.48, "Si": 0.02, "Hf": 0.0, "V": 0.01, "Tc": 0.49}, "threshold_shift_V": -0.99, "largest_force_left_eV_per_angstrom": 0.086, "dopants": {"Tc": {"effective_coordination_number": 4.15, "oxygen_bond_angstrom": 1.737, "share_of_its_oxygens_on_Si": 0.44, "share_of_its_oxygens_on_Hf": 0.0}, "V": {"effective_coordination_number": 4.0, "oxygen_bond_angstrom": 1.742, "share_of_its_oxygens_on_Si": 0.04, "share_of_its_oxygens_on_Hf": 0.85}}, "Si_O_Si_bridges": 43, "oxygens_on_one_Si": 10, "O_O_bonds": 0}, "structure_from_the_learned_potentials": {"cell_angstrom": [10.5, 10.5, 31.0], "elements": "O Si O O O O Si O O O Si O O O Si O O Si O Si O Si O O O Si O Si Si O Si Si O O O O Si O O O O O Si O O O O O Si Si Si Si O O O O O O O O Si O O Si Si Si O O Si O Si O Hf O O O Hf Hf Hf O O O Hf Hf O O O Hf Hf O O Hf O O O O Hf O O Hf Hf Hf O O O O O O Hf O Hf O O O O O Hf O Hf Hf O Hf O Hf O O O O O O Hf O Hf O O O O O Hf Hf O O O O V O O V O V V O O Tc O V O O O O O O Tc O O O O O O O O O V O", "tags": "101011110110010110111010100010111101110000100001001010100100000101101100222222211122122112121111122112221122211121212121212121212211221212111211111111111111111111111111111111", "positions_angstrom": [[7.001, 2.753, 14.186], [9.276, 6.598, 8.962], [1.226, 10.023, 10.206], [2.996, 5.014, 5.245], [9.04, 10.17, 10.224], [10.436, 8.06, 11.452], [0.018, 1.694, 12.507], [10.355, 0.092, 12.36], [1.563, 6.036, 6.976], [8.779, 6.348, 10.466], [10.38, 9.639, 11.052], [9.256, 2.443, 7.529], [2.486, 1.594, 8.969], [7.529, 8.372, 12.668], [8.118, 1.306, 7.418], [6.442, 9.862, 10.5], [1.267, 9.849, 18.711], [5.619, 5.34, 8.516], [7.452, 1.417, 11.594], [2.628, 0.276, 9.913], [6.932, 4.6, 19.535], [3.418, 9.474, 7.499], [7.269, 3.971, 11.866], [8.483, 7.932, 8.444], [3.424, 8.121, 17.125], [4.455, 5.193, 5.948], [5.246, 6.572, 5.585], [1.819, 4.564, 6.312], [7.891, 3.296, 15.488], [4.248, 5.209, 7.606], [7.679, 2.624, 12.696], [0.924, 3.734, 10.424], [1.354, 1.85, 13.403], [0.166, 2.44, 11.062], [0.328, 7.123, 8.908], [7.081, 3.926, 16.757], [10.023, 5.282, 14.306], [2.472, 3.537, 10.91], [0.644, 3.569, 8.816], [4.739, 2.2, 7.662], [10.146, 8.079, 6.534], [4.772, 8.794, 6.923], [10.028, 6.456, 11.514], [6.522, 4.073, 7.997], [7.016, 1.912, 6.384], [3.622, 9.763, 9.102], [6.17, 6.789, 8.044], [9.216, 2.398, 13.13], [5.922, 2.996, 6.906], [5.887, 7.631, 6.67], [7.632, 0.508, 10.259], [8.675, 8.676, 7.018], [1.648, 9.452, 21.711], [8.685, 10.321, 7.067], [3.307, 0.927, 11.246], [0.257, 4.085, 6.209], [2.465, 3.141, 6.834], [5.086, 5.272, 12.623], [2.119, 8.528, 7.352], [7.323, 1.287, 8.833], [10.026, 3.853, 7.663], [3.101, 0.407, 6.766], [5.366, 3.873, 5.646], [5.764, 4.421, 11.436], [0.922, 7.451, 7.415], [7.088, 3.472, 18.32], [8.757, 4.566, 14.959], [9.201, 5.213, 8.063], [3.565, 2.51, 11.548], [5.626, 5.344, 10.108], [3.167, 1.871, 7.514], [7.318, 8.254, 6.18], [9.627, 2.538, 24.226], [8.272, 9.542, 25.686], [3.022, 6.038, 25.696], [8.272, 6.037, 25.687], [9.64, 6.037, 24.219], [6.971, 4.285, 25.325], [9.64, 9.539, 24.217], [9.499, 6.23, 22.147], [4.29, 4.152, 20.213], [9.114, 7.842, 20.144], [1.725, 7.788, 25.326], [6.977, 7.788, 25.317], [4.17, 6.089, 22.074], [8.214, 0.802, 23.736], [5.822, 2.54, 25.754], [0.125, 2.936, 20.401], [7.885, 7.773, 21.643], [2.964, 4.28, 23.745], [0.782, 0.74, 16.83], [1.717, 0.79, 25.333], [9.203, 2.525, 21.943], [4.223, 9.399, 22.144], [9.349, 9.584, 22.107], [0.706, 7.742, 17.445], [4.956, 2.213, 20.205], [0.57, 2.538, 25.755], [5.493, 4.286, 23.941], [9.459, 1.238, 17.712], [2.862, 4.393, 21.639], [4.388, 6.038, 24.223], [0.244, 4.286, 23.943], [5.832, 6.043, 25.746], [2.884, 5.01, 14.025], [6.722, 2.508, 21.36], [2.976, 7.79, 23.741], [5.492, 0.792, 23.941], [4.376, 2.539, 24.232], [1.489, 2.863, 21.917], [2.28, 0.956, 21.755], [2.619, 6.554, 11.814], [5.833, 9.537, 25.747], [3.903, 9.028, 19.858], [5.503, 7.79, 23.929], [0.534, 0.925, 20.797], [6.97, 0.791, 25.324], [1.025, 7.506, 20.241], [4.387, 9.54, 24.225], [1.969, 7.236, 15.778], [3.013, 2.541, 25.714], [2.784, 7.787, 21.492], [8.214, 4.279, 23.737], [7.9, 4.186, 21.509], [0.58, 6.042, 25.75], [3.076, 1.33, 19.907], [3.021, 9.541, 25.697], [3.982, 2.457, 22.109], [0.244, 0.792, 23.942], [2.963, 0.802, 23.746], [5.41, 5.891, 20.17], [6.88, 5.911, 21.725], [1.719, 4.285, 25.332], [8.264, 2.54, 25.705], [5.963, 0.376, 20.153], [0.254, 7.789, 23.932], [8.476, 2.725, 18.754], [8.227, 7.79, 23.732], [7.889, 0.696, 21.454], [10.457, 9.425, 20.382], [6.856, 9.527, 21.991], [0.58, 9.535, 25.748], [9.489, 4.677, 20.342], [3.353, 7.466, 14.266], [3.684, 6.397, 12.966], [4.885, 7.881, 12.035], [3.644, 2.731, 13.175], [5.3, 9.361, 20.68], [3.281, 0.912, 17.361], [0.278, 6.058, 20.861], [0.427, 9.32, 16.923], [8.755, 2.067, 16.084], [0.466, 5.193, 10.994], [2.204, 3.362, 14.174], [0.551, 4.087, 13.822], [1.99, 0.945, 18.252], [5.802, 2.521, 18.477], [1.08, 9.056, 15.369], [5.286, 6.232, 18.134], [2.393, 2.979, 15.76], [8.874, 0.27, 19.734], [6.166, 7.853, 20.304], [6.11, 9.079, 12.13], [0.387, 6.196, 15.254], [2.733, 5.699, 17.04], [5.656, 10.215, 13.263], [9.277, 9.747, 17.154], [9.557, 6.109, 12.999], [5.018, 3.008, 11.065], [0.652, 2.315, 18.568], [1.342, 4.678, 20.192], [1.559, 6.083, 22.122], [3.661, 6.723, 18.003], [3.405, 6.619, 19.801]]}, "structure_after_r2SCAN": {"cell_angstrom": [10.5, 10.5, 31.0], "elements": "O Si O O O O Si O O O Si O O O Si O O Si O Si O Si O O O Si O Si Si O Si Si O O O O Si O O O O O Si O O O O O Si Si Si Si O O O O O O O O Si O O Si Si Si O O Si O Si O Hf O O O Hf Hf Hf O O O Hf Hf O O O Hf Hf O O Hf O O O O Hf O O Hf Hf Hf O O O O O O Hf O Hf O O O O O Hf O Hf Hf O Hf O Hf O O O O O O Hf O Hf O O O O O Hf Hf O O O O V O O V O V V O O Tc O V O O O O O O Tc O O O O O O O O O V O", "tags": "101011110110010110111010100010111101110000100001001010100100000101101100222222211122122112121111122112221122211121212121212121212211221212111211111111111111111111111111111111", "positions_angstrom": [[6.967, 2.891, 14.163], [9.276, 6.598, 8.962], [1.203, 10.049, 10.19], [2.996, 5.014, 5.245], [9.018, 10.193, 10.228], [10.424, 8.086, 11.42], [-0.008, 1.71, 12.521], [10.333, 0.109, 12.362], [1.563, 6.036, 6.976], [8.767, 6.366, 10.462], [10.363, 9.667, 11.048], [9.256, 2.443, 7.529], [2.486, 1.594, 8.969], [7.453, 8.566, 12.797], [8.118, 1.306, 7.418], [6.412, 9.893, 10.52], [1.216, 10.055, 18.699], [5.619, 5.34, 8.516], [7.432, 1.439, 11.613], [2.618, 0.275, 9.907], [6.947, 4.918, 19.502], [3.418, 9.474, 7.499], [7.267, 3.994, 11.813], [8.483, 7.932, 8.444], [3.409, 8.364, 17.066], [4.455, 5.193, 5.948], [5.246, 6.572, 5.585], [1.819, 4.564, 6.312], [7.846, 3.43, 15.486], [4.248, 5.209, 7.606], [7.666, 2.677, 12.7], [0.9, 3.738, 10.432], [1.296, 1.888, 13.453], [0.132, 2.452, 11.069], [0.328, 7.123, 8.908], [7.074, 4.198, 16.695], [10.07, 5.346, 14.278], [2.436, 3.522, 10.96], [0.644, 3.569, 8.816], [4.739, 2.2, 7.662], [10.146, 8.079, 6.534], [4.772, 8.794, 6.923], [10.026, 6.482, 11.497], [6.522, 4.073, 7.997], [7.016, 1.912, 6.384], [3.622, 9.763, 9.102], [6.17, 6.789, 8.044], [9.194, 2.42, 13.142], [5.922, 2.996, 6.906], [5.887, 7.631, 6.67], [7.618, 0.535, 10.276], [8.675, 8.676, 7.018], [1.583, 9.675, 21.708], [8.685, 10.321, 7.067], [3.294, 0.916, 11.245], [0.257, 4.085, 6.209], [2.465, 3.141, 6.834], [5.07, 5.283, 12.629], [2.119, 8.528, 7.352], [7.323, 1.287, 8.833], [10.026, 3.853, 7.663], [3.101, 0.407, 6.766], [5.366, 3.873, 5.646], [5.743, 4.432, 11.441], [0.922, 7.451, 7.415], [7.088, 3.793, 18.286], [8.837, 4.59, 14.923], [9.201, 5.213, 8.063], [3.545, 2.493, 11.57], [5.592, 5.342, 10.105], [3.167, 1.871, 7.514], [7.318, 8.254, 6.18], [9.606, 2.842, 24.215], [8.252, 9.846, 25.676], [3.001, 6.342, 25.686], [8.251, 6.342, 25.677], [9.619, 6.341, 24.209], [6.95, 4.59, 25.315], [9.619, 9.843, 24.207], [9.504, 6.568, 22.102], [4.302, 4.443, 20.206], [8.921, 8.333, 20.083], [1.704, 8.092, 25.316], [6.956, 8.093, 25.307], [4.158, 6.379, 22.045], [8.193, 1.106, 23.725], [5.802, 2.844, 25.744], [0.147, 3.168, 20.409], [7.822, 8.11, 21.633], [2.943, 4.585, 23.734], [0.704, 0.93, 16.841], [1.697, 1.094, 25.323], [9.196, 2.791, 21.935], [4.146, 9.762, 22.124], [9.301, 9.917, 22.098], [0.69, 7.972, 17.44], [4.958, 2.508, 20.169], [0.549, 2.842, 25.745], [5.472, 4.59, 23.931], [9.402, 1.469, 17.769], [2.877, 4.614, 21.651], [4.367, 6.343, 24.213], [0.223, 4.59, 23.932], [5.811, 6.348, 25.735], [2.989, 4.992, 14.081], [6.717, 2.805, 21.321], [2.956, 8.094, 23.731], [5.471, 1.096, 23.931], [4.355, 2.844, 24.222], [1.499, 3.082, 21.939], [2.297, 1.172, 21.748], [2.578, 6.544, 11.874], [5.812, 9.841, 25.737], [3.835, 9.349, 19.867], [5.482, 8.094, 23.919], [0.567, 1.168, 20.764], [6.95, 1.095, 25.314], [0.908, 7.706, 20.241], [4.366, 9.844, 24.215], [1.879, 7.459, 15.842], [2.993, 2.845, 25.704], [2.777, 8.082, 21.488], [8.194, 4.583, 23.727], [7.904, 4.481, 21.496], [0.56, 6.346, 25.74], [3.066, 1.608, 19.881], [3.0, 9.845, 25.687], [3.995, 2.732, 22.082], [0.223, 1.097, 23.932], [2.942, 1.106, 23.736], [5.403, 6.178, 20.175], [6.887, 6.201, 21.699], [1.698, 4.59, 25.322], [8.243, 2.844, 25.694], [5.929, 0.663, 20.077], [0.234, 8.093, 23.922], [8.486, 3.065, 18.694], [8.206, 8.095, 23.722], [7.871, 1.012, 21.483], [10.394, 9.694, 20.375], [6.773, 9.862, 21.982], [0.559, 9.84, 25.738], [9.526, 4.921, 20.382], [3.301, 7.498, 14.262], [3.701, 6.468, 12.98], [4.868, 7.897, 12.036], [3.609, 2.66, 13.208], [5.262, 9.683, 20.658], [3.185, 1.138, 17.342], [0.335, 6.253, 20.93], [0.345, 9.573, 16.897], [8.612, 2.166, 16.109], [0.446, 5.211, 10.959], [2.198, 3.426, 14.147], [0.61, 4.203, 13.673], [1.951, 1.157, 18.314], [5.798, 2.846, 18.445], [0.975, 9.239, 15.331], [5.274, 6.491, 18.117], [2.243, 3.078, 15.751], [8.862, 0.646, 19.724], [6.082, 8.154, 20.327], [6.03, 9.164, 12.162], [0.464, 6.244, 15.207], [2.713, 5.94, 17.058], [5.456, 10.325, 13.207], [9.211, 9.946, 17.158], [9.56, 6.172, 12.986], [4.988, 3.016, 11.092], [0.637, 2.543, 18.546], [1.391, 4.887, 20.206], [1.588, 6.324, 22.16], [3.657, 6.987, 17.991], [3.383, 6.938, 19.771]]}, "run_times": ["melt and quench of 2 cells with the learned potential PET-MAD, 64 runs (174 atoms): 2,580 to 5,944 s each on 4 vCPUs (AMD EPYC, Intel Xeon).", "r²SCAN relaxation, 127 runs (174 atoms): 127 to 1,290 s each on 16 vCPUs (AMD EPYC, Intel Xeon).", "HSE06 single point, 4 runs (174 atoms): 1,443 to 2,003 s each on 16 vCPUs (Intel Xeon)."]}